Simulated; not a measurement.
{"material": "W(110) on N-ended TaN(0001) (tungsten carbide structure)", "family": "metal films on conducting carbides and nitrides", "design": {"metal": "W(110)", "substrate": "theta-TaN(0001):N"}, "interface": "W(110) on N-ended TaN(0001) (tungsten carbide structure)", "metal_structure": "bcc", "model": "A clean film on a clean face, at 0 K. It is strained to a common cell with at least six of its atoms to a layer, and never to a smaller one or a multiple of that, even where the two lattices match, so it usually meets the face at many different sites. The work of adhesion is the work to part them, or twice the metal's surface energy if that is less. The contact angle follows from it by the Young–Dupré equation.", "method": "r²SCAN+rVV10 with PAW at 450 eV, in the DFT code. The learned potential PET-MAD searched for the face's reconstruction and the film's placing, and DFT relaxed the lowest that it found, with the ceramic's lower half held and the film's outer layers rigid. There is no dipole correction. Each material's crystal and surface energy, and an insulator's band edges, were calculated once beforehand, and aren't among this design's timed runs.", "check_against_measurements": {"summary": "The work of adhesion was compared with published wetting, mostly read at second hand (Samsonov 1980, Xiao 1996, Nicholas 1998, Frage 2002, and others). Nearly all is of liquid drops, whose works were divided by 0.78, the median ratio of the liquids' measured tensions to the calculated surface energies. Only six pairs on these crystals were scored, too few for a verdict. Changes between Ag, Cu, Co and Ni on TiN were 0.89 J/m² off, against 1.68 for predicting none. The one change of substrate was 2.7 J/m² off, against a single doubtful angle for Co on ZrN, so the least change is supported only for a change of metal. On TiN and TiC, Ag, Cu, Co and Sn came out 0.5 to 1.2 J/m² too high. Pairs that reacted in the laboratory or were disputed were left out, though some are allowed here, such as Co on TiC. The angle was not scored, and the height is unchecked. Those six are all on the rock salt structure. Two that were found later, Cu on Mo₂C and Ag on Ti₂SnC, were missed by 0.1 and 0.2 J/m². The second was calculated to wet fully, so its value is just twice silver's surface energy. The other structures are unchecked, as are films of Sb, Bi and compounds.", "properties": {"work of adhesion": {"bar": "missed, with an error in a change of 1.30 J/m² where at most 0.45 was allowed, on 4 independent changes where 8 were needed", "least_change_taken_as_resolved": "1.5 J/m²"}}}, "warnings": ["This face's ending names its highest atoms, or an ionic crystal's highest cation, which needn't make up its whole outer plane."], "work_of_adhesion_J_per_m2": 5.77, "work_to_part_J_per_m2": 5.77, "work_to_part_before_sides_relax_J_per_m2": 8.45, "work_to_part_by_PET_MAD_J_per_m2": 4.41, "given_back_as_sides_relax_J_per_m2": {"film": 0.23, "ceramic": 2.45}, "contact_angle_degrees": 62, "metal_surface_energy_J_per_m2": 3.91, "ceramic_surface_energy_mean_of_both_faces_J_per_m2": 4.51, "first_layer_above_highest_ceramic_atom_angstrom": 1.52, "first_layer_to_nearest_ceramic_atom": {"W–Ta": {"least_angstrom": 2.88, "mean_angstrom": 3.04, "film_atoms": 14, "film_atoms_near_the_least": 12, "near_means_within_angstrom": 0.35}, "W–N": {"least_angstrom": 2.0, "mean_angstrom": 2.11, "film_atoms": 14, "film_atoms_near_the_least": 14, "near_means_within_angstrom": 0.35}}, "in_the_top_angstrom_of_a_cell_of_the_bare_face": "1 N", "area_angstrom2": 96.6, "film_principal_strains": [0.003, -0.0261], "angle_as_laid_between_film_shortest_in_plane_bond_and_face_shortest_repeat_degrees": 0.0, "k_mesh": [4, 2, 1], "crystals": ["TaN is indexed in P-6m2, with a = 2.930 Å, c = 2.880 Å, as DFT relaxed it. It started from the Crystallography Open Database's entry 1538016, which PET-MAD relaxed first."], "structure_relaxed_by_PET_MAD": {"cell_angstrom": [[-7.325, 2.537, 0.0], [-1.465, -12.686, 0.0], [0.0, 0.0, 26.466]], "elements": ["Ta", "Ta", "Ta", "Ta", "Ta", "Ta", "Ta", "Ta", "Ta", "Ta", "Ta", "Ta", "Ta", "N", "N", "N", "N", "N", "N", "N", "N", "N", "N", "N", "N", "N", "Ta", "Ta", "Ta", "Ta", "Ta", "Ta", "Ta", "Ta", "Ta", "Ta", "Ta", "Ta", "Ta", "N", "N", "N", "N", "N", "N", "N", "N", "N", "N", "N", "N", "N", "Ta", "Ta", "Ta", "Ta", "Ta", "Ta", "Ta", "Ta", "Ta", "Ta", "Ta", "Ta", "Ta", "N", "N", "N", "N", "N", "N", "N", "N", "N", "N", "N", "N", "N", "W", "W", "W", "W", "W", "W", "W", "W", "W", "W", "W", "W", "W", "W", "W", "W", "W", "W", "W", "W", "W", "W", "W", "W", "W", "W", "W", "W", "W", "W", "W", "W", "W", "W", "W", "W", "W", "W", "W", "W", "W", "W", "W", "W", "W", "W", "W", "W", "W", "W", "W", "W", "W", "W", "W", "W"], "positions_angstrom": [[-2.925, -10.152, 5.5], [-5.855, -10.152, 5.5], [-1.46, -7.615, 5.5], [-4.39, -7.615, 5.5], [-7.32, -7.615, 5.5], [-2.925, -5.078, 5.5], [-5.855, -5.078, 5.5], [-1.46, -2.54, 5.5], [-4.39, -2.54, 5.5], [-7.32, -2.54, 5.5], [-7.32, 2.534, 5.5], [-2.925, -0.003, 5.5], [-5.855, -0.003, 5.5], [-5.86, -8.457, 6.962], [-1.465, -10.994, 6.962], [-4.395, -5.92, 6.962], [-7.325, -5.92, 6.962], [-2.93, -8.457, 6.962], [-5.86, -3.382, 6.962], [-1.465, -5.92, 6.962], [-4.395, -0.845, 6.962], [-7.325, -0.845, 6.962], [-2.93, -3.382, 6.962], [-4.395, -10.994, 6.962], [-5.86, 1.692, 6.962], [-1.465, -0.845, 6.962], [-2.93, -10.149, 8.377], [-5.86, -10.149, 8.377], [-1.465, -7.612, 8.377], [-4.395, -7.612, 8.377], [-7.325, -7.612, 8.377], [-2.93, -5.075, 8.377], [-5.86, -5.075, 8.377], [-1.465, -2.537, 8.377], [-4.395, -2.537, 8.377], [-7.325, -2.537, 8.377], [0.0, 0.0, 8.377], [-2.93, 0.0, 8.377], [-5.86, 0.0, 8.377], [-5.858, -8.464, 9.785], [-1.462, -11.001, 9.786], [-4.402, -5.913, 9.801], [-7.33, -5.922, 9.789], [-2.932, -8.463, 9.784], [-5.867, -3.367, 9.834], [-1.477, -5.906, 9.811], [-4.385, -0.854, 9.831], [-7.321, -0.837, 9.834], [-2.938, -3.366, 9.852], [-4.389, -11.0, 9.794], [-5.849, 1.687, 9.802], [-1.454, -0.851, 9.811], [-2.922, -10.158, 11.242], [-5.842, -10.143, 11.242], [-1.494, -7.637, 11.257], [-4.407, -7.634, 11.251], [-7.325, -7.632, 11.245], [-2.972, -5.074, 11.295], [-5.9, -5.091, 11.277], [-1.438, -2.52, 11.281], [-4.403, -2.534, 11.336], [-7.364, -2.532, 11.305], [-8.762, -10.132, 11.239], [-2.892, 0.022, 11.249], [-5.816, 0.023, 11.261], [-5.854, -8.497, 12.554], [-1.457, -11.002, 12.574], [-4.469, -6.008, 12.557], [-7.372, -6.011, 12.545], [-2.942, -8.528, 12.54], [-6.004, -3.457, 12.598], [-1.586, -6.007, 12.56], [-4.274, -0.749, 12.674], [-7.189, -0.743, 12.678], [-2.871, -3.335, 12.716], [-4.381, -10.959, 12.608], [-5.833, 1.763, 12.655], [-1.385, -0.768, 12.65], [-9.789, -4.867, 14.251], [-7.063, -4.873, 14.257], [-11.688, -2.305, 14.256], [-10.659, -7.388, 14.205], [-7.926, -7.39, 14.228], [-12.516, -4.841, 14.243], [-11.666, -9.939, 14.155], [-8.86, -9.974, 14.141], [-6.089, -9.935, 14.176], [-12.576, -12.373, 14.338], [-9.947, -12.462, 14.193], [-7.161, -12.488, 14.162], [-9.012, -2.38, 14.282], [-7.842, -15.02, 14.302], [-10.808, -3.528, 16.469], [-8.093, -3.537, 16.502], [-5.389, -3.529, 16.525], [-11.636, -6.086, 16.44], [-8.915, -6.086, 16.452], [-6.196, -6.077, 16.459], [-12.491, -8.617, 16.444], [-9.764, -8.633, 16.437], [-7.038, -8.634, 16.435], [-13.378, -11.108, 16.524], [-10.634, -11.132, 16.478], [-7.904, -11.151, 16.448], [-11.47, -13.667, 16.516], [-8.77, -13.656, 16.502], [-9.877, -4.807, 18.731], [-7.156, -4.807, 18.731], [-11.76, -2.27, 18.731], [-10.714, -7.345, 18.731], [-7.993, -7.345, 18.731], [-12.597, -4.807, 18.731], [-11.551, -9.882, 18.731], [-8.83, -9.882, 18.731], [-6.11, -9.882, 18.731], [-12.388, -12.419, 18.731], [-9.668, -12.419, 18.731], [-6.947, -12.419, 18.731], [-9.04, -2.27, 18.731], [-7.784, -14.957, 18.731], [-10.819, -3.539, 20.966], [-8.098, -3.539, 20.966], [-5.378, -3.539, 20.966], [-11.656, -6.076, 20.966], [-8.935, -6.076, 20.966], [-6.215, -6.076, 20.966], [-12.493, -8.613, 20.966], [-9.772, -8.613, 20.966], [-7.052, -8.613, 20.966], [-13.33, -11.151, 20.966], [-10.609, -11.151, 20.966], [-7.889, -11.151, 20.966], [-11.446, -13.688, 20.966], [-8.726, -13.688, 20.966]]}, "structure_relaxed_by_DFT": {"cell_angstrom": [[-7.325, 2.537, 0.0], [-1.465, -12.686, 0.0], [0.0, 0.0, 26.466]], "elements": ["Ta", "Ta", "Ta", "Ta", "Ta", "Ta", "Ta", "Ta", "Ta", "Ta", "Ta", "Ta", "Ta", "N", "N", "N", "N", "N", "N", "N", "N", "N", "N", "N", "N", "N", "Ta", "Ta", "Ta", "Ta", "Ta", "Ta", "Ta", "Ta", "Ta", "Ta", "Ta", "Ta", "Ta", "N", "N", "N", "N", "N", "N", "N", "N", "N", "N", "N", "N", "N", "Ta", "Ta", "Ta", "Ta", "Ta", "Ta", "Ta", "Ta", "Ta", "Ta", "Ta", "Ta", "Ta", "N", "N", "N", "N", "N", "N", "N", "N", "N", "N", "N", "N", "N", "W", "W", "W", "W", "W", "W", "W", "W", "W", "W", "W", "W", "W", "W", "W", "W", "W", "W", "W", "W", "W", "W", "W", "W", "W", "W", "W", "W", "W", "W", "W", "W", "W", "W", "W", "W", "W", "W", "W", "W", "W", "W", "W", "W", "W", "W", "W", "W", "W", "W", "W", "W", "W", "W", "W", "W"], "positions_angstrom": [[-2.925, -10.152, 5.5], [-5.855, -10.152, 5.5], [-1.46, -7.615, 5.5], [-4.39, -7.615, 5.5], [-7.32, -7.615, 5.5], [-2.925, -5.078, 5.5], [-5.855, -5.078, 5.5], [-1.46, -2.54, 5.5], [-4.39, -2.54, 5.5], [-7.32, -2.54, 5.5], [-7.32, 2.534, 5.5], [-2.925, -0.003, 5.5], [-5.855, -0.003, 5.5], [-5.86, -8.457, 6.962], [-1.465, -10.994, 6.962], [-4.395, -5.92, 6.962], [-7.325, -5.92, 6.962], [-2.93, -8.457, 6.962], [-5.86, -3.382, 6.962], [-1.465, -5.92, 6.962], [-4.395, -0.845, 6.962], [-7.325, -0.845, 6.962], [-2.93, -3.382, 6.962], [-4.395, -10.994, 6.962], [-5.86, 1.692, 6.962], [-1.465, -0.845, 6.962], [-2.93, -10.149, 8.377], [-5.86, -10.149, 8.377], [-1.465, -7.612, 8.377], [-4.395, -7.612, 8.377], [-7.325, -7.612, 8.377], [-2.93, -5.075, 8.377], [-5.86, -5.075, 8.377], [-1.465, -2.537, 8.377], [-4.395, -2.537, 8.377], [-7.325, -2.537, 8.377], [0.0, 0.0, 8.377], [-2.93, 0.0, 8.377], [-5.86, 0.0, 8.377], [-5.877, -8.462, 9.806], [-1.48, -10.997, 9.806], [-4.402, -5.917, 9.81], [-7.335, -5.922, 9.805], [-2.947, -8.463, 9.801], [-5.856, -3.376, 9.832], [-1.47, -5.914, 9.817], [-4.375, -0.85, 9.826], [-7.303, -0.845, 9.827], [-2.917, -3.374, 9.837], [-4.405, -10.996, 9.808], [-5.86, 1.691, 9.813], [-1.454, -0.847, 9.818], [-2.96, -10.152, 11.243], [-5.876, -10.14, 11.248], [-1.496, -7.638, 11.255], [-4.43, -7.636, 11.253], [-7.36, -7.626, 11.252], [-2.946, -5.078, 11.286], [-5.883, -5.09, 11.275], [-1.406, -2.522, 11.274], [-4.357, -2.531, 11.303], [-7.323, -2.536, 11.298], [-8.784, -10.136, 11.25], [-2.897, 0.017, 11.252], [-5.803, 0.019, 11.258], [-5.922, -8.481, 12.61], [-1.542, -10.988, 12.662], [-4.451, -5.99, 12.531], [-7.376, -5.98, 12.543], [-2.978, -8.509, 12.559], [-5.883, -3.405, 12.592], [-1.538, -5.982, 12.525], [-4.261, -0.784, 12.681], [-7.158, -0.766, 12.676], [-2.8, -3.32, 12.697], [-4.438, -10.964, 12.675], [-5.85, 1.734, 12.687], [-1.395, -0.792, 12.685], [-9.706, -4.974, 14.287], [-7.007, -4.966, 14.296], [-11.654, -2.428, 14.254], [-10.505, -7.513, 14.138], [-7.776, -7.488, 14.198], [-12.403, -4.944, 14.266], [-11.617, -10.039, 14.132], [-8.811, -10.059, 14.138], [-5.981, -10.056, 14.133], [-12.58, -12.474, 14.284], [-9.895, -12.559, 14.169], [-7.099, -12.57, 14.144], [-9.002, -2.475, 14.266], [-7.88, -15.075, 14.281], [-10.723, -3.623, 16.479], [-8.021, -3.62, 16.505], [-5.324, -3.605, 16.501], [-11.544, -6.189, 16.438], [-8.823, -6.191, 16.451], [-6.104, -6.175, 16.461], [-12.411, -8.708, 16.414], [-9.675, -8.725, 16.415], [-6.945, -8.729, 16.426], [-13.319, -11.203, 16.481], [-10.579, -11.224, 16.434], [-7.834, -11.235, 16.417], [-11.418, -13.747, 16.477], [-8.716, -13.736, 16.474], [-9.796, -4.895, 18.72], [-7.075, -4.895, 18.72], [-11.679, -2.358, 18.72], [-10.633, -7.432, 18.72], [-7.912, -7.432, 18.72], [-12.516, -4.895, 18.72], [-11.47, -9.97, 18.72], [-8.749, -9.97, 18.72], [-6.029, -9.97, 18.72], [-12.307, -12.507, 18.72], [-9.586, -12.507, 18.72], [-6.866, -12.507, 18.72], [-8.958, -2.358, 18.72], [-7.703, -15.044, 18.72], [-10.737, -3.626, 20.956], [-8.017, -3.626, 20.956], [-5.296, -3.626, 20.956], [-11.574, -6.164, 20.956], [-8.854, -6.164, 20.956], [-6.133, -6.164, 20.956], [-12.412, -8.701, 20.956], [-9.691, -8.701, 20.956], [-6.97, -8.701, 20.956], [-13.249, -11.238, 20.956], [-10.528, -11.238, 20.956], [-7.808, -11.238, 20.956], [-11.365, -13.776, 20.956], [-8.645, -13.776, 20.956]]}, "notes_on_the_results": {"warnings": ["The ceramic's top, from which the height is taken, is at its highest N, and 0.31 Å above the bare face's. Of the atoms in its outer 1 Å, 13 of 13 N have risen by 0.14 to 0.31 Å."]}, "run_times": ["search of a film's placings with PET-MAD (134 atoms): 99 s on 16 vCPUs (Intel Xeon).", "r²SCAN+rVV10 relaxation of a slab, 6 runs (56 to 134 atoms): 40 to 1,164 s each on 16 vCPUs (AMD EPYC, Intel Xeon)."]}